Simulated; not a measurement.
{"property": "adsorption energy", "adsorbate": "MoF6", "adsorbate_name": "molybdenum hexafluoride", "adsorbate_formula": "F6Mo", "surface": "bare α-MoO₃(010)", "series": ["Adsorption of compounds of Mo on bare α-MoO₃(010), changing the ligands", "Adsorption of MoF6 on bare oxides, changing the oxide"], "definition": "The energy of the slab with one adsorbate, less those of the relaxed clean slab and the free adsorbate, so that a negative one means binding. It has no zero-point, thermal or spin–orbit term.", "method": "Plane-wave PAW DFT, with a dipole correction and Gaussian smearing of 0.01 eV, extrapolated to none. r²SCAN+rVV10 relaxed the slabs at a cutoff of 570 eV with a shifted 2×2 mesh. rev-vdW-DF2, RPBE-D3, HSE06-D3 and ωB97M-V are self-consistent single points on those structures, at 510 eV (570 for ωB97M-V). D3 is the dftd3 library's, with zero damping for RPBE and Becke–Johnson damping for HSE06. The free adsorbate is in a box, at Γ. The DFT code's cutoffs are the middle of a smooth edge, and its single points have its search for lower electronic states. The slab's runs have no spin, and that with the adsorbate was tested for a magnetic state.", "slab": "The slab was cut from the bulk crystal, with one double layer of octahedra, of which the lower Mo and two in three of their O are held. Its cell has 54 O and 18 Mo, and one adsorbate on one side, which is 0.77 per nm².", "search": "The learned potential PET-MAD with D3 and another learned potential proposed poses from 240 starts and 48 further moves. DFT took a few steps in 10 trials, and went on to relax 3. The search was for the whole molecule, and didn't look for its reactions, whose products may lie much lower. Starts were put in contact, so a barrier may lie between the gas and a structure here.", "known_errors": "Against 25 measured energies of small molecules on bare MgO, TiO₂ and ZnO, r²SCAN+rVV10 passed our check. It missed them by 0.12 eV on average (20% of their mean), always binding too strongly, and changes between like cases by 0.08 eV (23%). The other methods' errors in the energies were 9% in rev-vdW-DF2, 17% in RPBE-D3, 24% in HSE06-D3 and 19% in ωB97M-V. None of those adsorbates had F or Mo, so this case counts as unchecked. In 76 adsorptions of molecules on silicon and, less often, its oxide and nitride, mostly weak ones, the mean differences from our values corrected to CCSD(T) were 8% (0.05 eV) for r²SCAN+rVV10, 10% for rev-vdW-DF2, 12% for ωB97M-V, 15% for RPBE-D3 and 17% for HSE06-D3. In 70 random cases, two searches that were at least as thorough as this one differed by over 0.05 eV in five (by up to 1.2 eV, or about 50%), and in a sixth only one of them found a minimum with the molecule whole. So a lower structure is missed in a few per cent or more. In 25 cases, 1.3 to 2 times the area moved the energy by 0.02 eV on average (1%), and 0.19 at most. In 27 cases on nine crystalline faces, a slab half as thick again moved it by 0.01 eV on average (1%) and 0.08 at most, but on rutile TiO₂(110) the thickness moved it by up to 0.3 eV (12%).", "notes": ["The face's indices are those of the setting Pbnm. The slab is one sheet, which is too thin for a step that removes Mo."], "adsorption_energy_eV": {"r²SCAN+rVV10": -0.4, "rev-vdW-DF2": -0.23, "RPBE-D3": -0.28, "HSE06-D3": -0.36, "ωB97M-V": -0.37}, "agreement": "The 5 functionals agree on the sign. They span 0.17 eV, or 42% of r²SCAN+rVV10's value.", "in_r²SCAN+rVV10": {"geometry": {"about": "A bond here is a distance within 0.4 Å of the sum of two covalent radii, or 0.3 Å with H.", "binding": "No atom of it is within bonding distance of the surface, and it has no ordinary hydrogen bond.", "pair_that_comes_nearest_to_a_bond_ang": {"adsorbate F to surface Mo": 3.38}, "height_of_its_lowest_F_over_the_outermost_O_ang": 0.53, "its_most_changed_bonds_free_and_adsorbed_ang": {"Mo–F": [[1.829, 1.847], [1.829, 1.824], [1.829, 1.826], [1.829, 1.827]]}, "largest_move_in_the_slab_but_for_H_ang": {"O": 0.07}, "shortest_distance_to_its_periodic_images_ang": 7.38}, "parts_of_the_energy_eV": {"straining_the_slab": 0.01, "straining_the_adsorbate": 0.01, "joining_the_two_in_those_shapes": -0.42}, "rVV10's_term_within_the_whole_eV": -0.27, "bader_charges_e": {"net_on_the_adsorbate's_atoms": -0.02}, "dipole_of_the_free_adsorbate_debye": 0.0, "shift_of_the_vacuum_level_on_adsorption_eV": -0.11, "structure": {"about": "In Å, from the slab's nearest atom, with z along the outward normal.", "cell_ang": [[11.036, 0.0, 0.0], [0.0, 11.71, 0.0], [0.0, 0.0, 27.0]], "adsorbate": ["Mo 1.90 -1.99 2.37", "F 1.90 -3.81 2.35", "F 1.90 -0.16 2.35", "F 0.08 -1.99 2.35", "F 1.90 -1.99 0.52", "F 1.91 -1.99 4.19", "F 3.73 -1.99 2.34"], "nearest_atoms_of_the_slab": ["O 0.00 0.00 0.00", "O 3.79 0.00 0.00", "O 0.00 -3.99 -0.01", "O 3.79 -3.99 -0.01", "O 3.75 -2.05 -1.86", "O 0.05 -2.05 -1.86", "O 1.90 -0.18 -2.17", "Mo 0.05 -3.79 -1.66", "Mo 3.74 -3.79 -1.66", "O 1.90 -4.07 -2.18", "Mo 0.05 0.12 -1.66", "Mo 3.74 0.12 -1.66"]}}, "orbital_levels_from_the_vacuum_eV": {"about": "A thin slab's edges differ from a thick crystal's, and may be those of either face. An empty level within 1.2 eV of the vacuum is left out.", "r²SCAN+rVV10": {"clean_slab_over_the_whole_zone": {"highest_filled": -8.9, "lowest_empty": -6.58}, "free_adsorbate": {"highest_filled": -11.13, "lowest_empty": -6.26}, "clean_slab_on_the_mesh": {"highest_filled": -9.01, "lowest_empty": -6.4}, "with_the_adsorbate_on_the_mesh": {"highest_filled": -8.9, "lowest_empty": -6.39, "shares_of_those_on_the_adsorbate": [0.0, 0.99]}}, "HSE06": {"clean_slab_over_the_whole_zone": {"highest_filled": -9.62, "lowest_empty": -6.35}, "free_adsorbate": {"highest_filled": -12.32, "lowest_empty": -6.09}, "clean_slab_on_the_mesh": {"highest_filled": -9.74, "lowest_empty": -6.15}, "with_the_adsorbate_on_the_mesh": {"highest_filled": -9.62, "lowest_empty": -6.19, "shares_of_those_on_the_adsorbate": [0.0, 0.99]}}}, "runs_below": "They are those on the slab with its adsorbate, and any that ran out of memory. The references' had like inputs, and are left out with their warnings. The first steps were stopped after six on purpose, which the DFT code can call a failure.", "run_times": ["relaxations with a learned potential, and not DFT (79 atoms): 15 s on one shared H100.", "search for poses with the learned potential PET-MAD-S 1.6.0 and D3 (79 atoms): 1,036 s on 16 vCPUs (AMD EPYC).", "r²SCAN+rVV10 first steps from several poses in the DFT code, 3 runs (79 atoms): 693 to 1,285 s each on 8 vCPUs (Intel Xeon).", "r²SCAN+rVV10 relaxation, 2 runs (79 atoms): 120 to 246 s each on 8 vCPUs (AMD EPYC, Intel Xeon).", "r²SCAN+rVV10 single point (79 atoms): 1,002 s on 8 vCPUs (Intel Xeon).", "rev-vdW-DF2 and RPBE single points (79 atoms): 207 s on 8 vCPUs (Intel Xeon).", "run in the DFT code that needed more memory, 2 runs: 575 to 1,960 s each on 8 vCPUs (AMD EPYC, Intel Xeon).", "HSE06 single point (79 atoms): 1,242 s on 16 vCPUs (Intel Xeon).", "ωB97M-V single point (79 atoms): 1,364 s on 16 vCPUs (AMD EPYC)."]}